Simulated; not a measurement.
{"formula": "Al2W3O12", "space_group": "Pbcn", "property": "elastic stiffness", "method": {"name": "r²SCAN, from the stresses under strains of about 1% with the atoms relaxed, at 0 K", "program": "dft", "known_error": "In our tests of r²SCAN on semiconductors and insulators without moments, the bulk modulus was typically 6% from the measured one (167 crystals), and the shear modulus 4%, mostly too high (57)."}, "notes": ["The constants are the independent ones, in Voigt's notation, with x along a and y in the plane of a and b.", "The first three moduli are a polycrystal's, as Hill's means of Reuss's and Voigt's bounds, and they give the sound speeds and the Debye temperature. The hydrostatic bulk modulus is a single crystal's, in the limit of zero pressure. The minimum conductivity is Cahill's estimate of what vibrations alone would carry in the same solid fully disordered, at high temperature, and isn't the crystal's.", "An elastically stable crystal can still have unstable vibrations.", "The values leave out spin–orbit coupling.", "The remaining notes are on the crystal's structure and ground state.", "In a wide-gap oxide of Ti, V, Nb, Ta, Mo or W, the gap in r²SCAN is typically 0 to 15% below the measured edge of absorption, by our tests."], "structure": {"cell": {"a": 12.607, "b": 9.075, "c": 9.158}, "sites": [["Al", "8d", 0.1195, 0.2502, 0.0346], ["W", "4c", 0, 0.5239, 0.25], ["W", "8d", 0.1448, 0.1029, 0.3805], ["O", "8d", 0.0208, 0.1815, 0.4263], ["O", "8d", 0.0642, 0.3652, 0.8818], ["O", "8d", 0.0961, 0.4099, 0.1651], ["O", "8d", 0.1394, 0.0902, 0.9076], ["O", "8d", 0.1703, 0.1369, 0.193], ["O", "8d", 0.2444, 0.1818, 0.4922]], "relaxed_in": "r²SCAN", "starting_structure": "a calculated one from the Materials Project"}, "values": {"bulk_modulus_GPa": 55.2, "shear_modulus_GPa": 42.5, "young_modulus_GPa": 101, "poisson_ratio": 0.19, "elastically_stable": true, "elastic_constants_GPa": {"C11": 87.5, "C12": 16.4, "C13": 11.8, "C22": 145, "C23": 49.0, "C33": 135, "C44": 52.6, "C55": 35.6, "C66": 33.0}, "density_g_per_cm3": 5.06, "hydrostatic_bulk_modulus_GPa": 52.3, "bulk_modulus_bounds_GPa": [52.3, 58.0], "shear_modulus_bounds_GPa": [41.3, 43.6], "universal_anisotropy_index": 0.38, "bulk_over_shear_modulus": 1.3, "young_moduli_along_x_y_z_GPa": [85.3, 125, 118], "linear_compressibilities_along_x_y_z_per_TPa": [9.99, 4.08, 5.04], "longitudinal_sound_speed_km_per_s": 4.7, "transverse_sound_speed_km_per_s": 2.9, "mean_sound_speed_km_per_s": 3.2, "debye_temperature_K": 383, "minimum_lattice_thermal_conductivity_W_per_m_K": 0.94}, "measured": ["Measured: density 5080 kg/m³.", "Measured: density 5080 kg/m³, or 5.08 g/cm³."], "ground_state": {"method": "r²SCAN", "program": "dft", "energy_above_hull_meV_per_atom": 12, "magnetic_order": "none"}, "notes_on_the_results": {"notes": ["The remaining notes are on the crystal's structure and ground state.", "The crystal's relaxation began in space group P2_1 with 68 atoms in the primitive cell, and ended within 0.03 Å of the higher symmetry of space group Pbcn."]}, "run_times": {"this_property": ["r²SCAN relaxation in a fixed cell for the elastic constants, 9 runs (68 atoms, 24 k-points): from 31 s (1 step) to 2.0 min (7 steps) on 16 vCPUs (AMD EPYC), summing to 13 min."]}}